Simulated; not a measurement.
{"formula": "Sc8RhZn2", "space_group": "C2/m", "property": "magnetic ground state among collinear orders", "method": {"name": "r²SCAN", "program": "dft", "known_error": "On metals with no moment on V to Ni or in an f shell in our tests, it told rightly whether a magnet has a net moment or is an antiferromagnet in 4 of 7, gave moments to 7 of 18 that have no magnetic order, and made weak magnets' moments several times too large. Its competing phases and elements may have used any of our builds. Put on one zero, their energies agreed within 0.13 meV per atom in nine of ten, but about one magnetic run in fifty ended in another state."}, "notes": ["The moments are spins alone, and a site's is that within a sphere whose radius is about 0.4 of its atom's shortest bond.", "A label such as Sc1 counts that element's sites, in the structure's order.", "The polarisation is averaged over about 0.1 eV."], "caution": "Some of these results are doubtful; see the notes after them.", "values": {"magnetic_order": "ferromagnetic", "kind_of_order_is_decided_in_this_method": false, "net_moment_μB_per_formula_unit": 1.46, "magnetisation_T": 0.074, "site_moments_μB": {"Sc1": 0.2, "Sc2": -0.03, "Sc3": 0.11, "Sc4": 0.09, "Rh": 0.05}, "spin_polarisation_at_fermi_level_percent": 6, "list_of_orders": [{"order": "parallel spins", "energy_meV_per_magnetic_atom": 0}, {"order": "spins opposed in none of the Sc1–Sc1 pairs at 5.31 Å and all at 5.43 Å", "energy_meV_per_magnetic_atom": 0.4}, {"order": "spins opposed in all of the Sc1–Sc1 pairs at 5.31 Å and none at 5.43 Å", "energy_meV_per_magnetic_atom": 5.5}, {"order": "no moments", "energy_meV_per_magnetic_atom": 9.4}]}, "structure": {"cell": {"a": 16.065, "b": 4.827, "c": 6.351, "beta": 110.57}, "sites": [["Sc", "4i", 0.0918, 0, 0.4382], ["Sc", "4i", 0.1619, 0, 0.965], ["Sc", "4i", 0.3047, 0, 0.7022], ["Sc", "4i", 0.477, 0, 0.217], ["Rh", "2a", 0, 0, 0], ["Zn", "4i", 0.3212, 0, 0.2979]], "relaxed_in": "r²SCAN", "starting_structure": "a calculated one from the Alexandria database"}, "ground_state": {"method": "r²SCAN", "program": "dft", "energy_above_hull_meV_per_atom": 39}, "notes_on_the_results": {"notes": ["By their coarse meshes of k-points, the list's energies can be several meV off.", "The magnetic order is undecided, since the lowest states are too close to rank with confidence. One of them has opposed spins and no net moment, and the values are for another. DFT often gives a metal weak moments that the real one lacks, so this one's may not be real.", "This is the lowest state found from 14 collinear starts. The list's distances and energies, per magnetic atom, are from rougher runs with fewer k-points, on the structure relaxed from parallel spins. With the full k-points, and relaxed only where that promised a gain, the best other state lies 1.3 meV per magnetic atom higher. The atoms that count as magnetic here are half of the Sc."]}}